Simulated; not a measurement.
{"formula": "BaZn2(PO4)2", "space_group": "P2_1/c", "property": "band gap", "method": {"name": "HSE06, without phonons or spin–orbit coupling, but for the values that name the coupling", "program": "dft"}, "notes": ["Coordinates of k are in the reciprocal axes of the conventional cell."], "structure": {"cell": {"a": 8.594, "b": 9.773, "c": 9.141, "beta": 91.41}, "sites": [["Ba", "4e", 0.2466, 0.0843, 0.1041], ["Zn", "4e", 0.085, 0.6814, 0.0586], ["Zn", "4e", 0.4271, 0.0745, 0.7102], ["P", "4e", 0.0578, 0.0888, 0.742], ["P", "4e", 0.4528, 0.7029, 0.0734], ["O", "4e", 0.0058, 0.0513, 0.3076], ["O", "4e", 0.045, 0.6328, 0.6294], ["O", "4e", 0.0521, 0.1921, 0.6159], ["O", "4e", 0.226, 0.0799, 0.8042], ["O", "4e", 0.297, 0.6528, 0.0096], ["O", "4e", 0.4216, 0.1933, 0.5443], ["O", "4e", 0.4446, 0.6462, 0.6237], ["O", "4e", 0.4947, 0.1111, 0.2962]], "relaxed_in": "r²SCAN", "starting_structure": "a measured one from the Crystallography Open Database"}, "values": {"band_gap_eV": 6.12, "gap_type": "direct", "valence_top_at": "Γ", "conduction_bottom_at": "Γ", "least_direct_gap_eV": 6.12, "band_gap_with_spin_orbit_eV": 6.12}, "ground_state": {"method": "r²SCAN", "program": "dft", "energy_above_hull_meV_per_atom": 0, "band_gap_eV": 4.81, "magnetic_order": "none"}, "notes_on_the_results": {"notes": ["The valence bands are as high at the zone-boundary point k = (0, 0.5, 0), to within 0.01 eV.", "Spin–orbit coupling doesn't change the gap in r²SCAN on this structure, and so is taken not to change HSE06's."], "on_the_method": {"known_error": "In our tests on 19 crystals other than halides to which it gave over 6 eV, HSE06 missed the measured gap, mostly an edge of absorption, by 0.65 eV on average, and was usually too narrow."}}, "run_times": {"this_property": ["HSE06 single point with band energies (52 atoms, 8 k-points, bands at 4 k-points): 47 s on 32 vCPUs (AMD EPYC).", "r²SCAN+SOC single point with band energies (52 atoms, 16 k-points, with a search for the band edges over many further k-points): 71 s on 16 vCPUs (AMD EPYC).", "Together these used 44 vCPU-minutes.", "Of these, the runs added for a study of the band edges with spin–orbit coupling (methods run: r²SCAN+SOC) used 19 vCPU-minutes.", "A calculation may also rest on runs that weren't added for it."]}}